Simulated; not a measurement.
{"material": "amorphous Si₈₄B₁₆ oxynitride with 74% N", "family": "silicate glasses and oxynitrides", "design": {"base": "Si", "second": "B", "second_percent": 16, "third": null, "third_percent": 0, "fourth": null, "fourth_percent": 0, "nitrogen": 74}, "nominal_atomic_percent": {"B": 6.66, "N": 43.19, "O": 15.17, "Si": 34.98}, "method": "One cell of this glass, which learned potentials quenched from the melt and DFT then relaxed. One cell's values scatter about the glass's. Springs kept the hot anions from pairing. So fast a quench leaves more disorder than a real glass has, and the composition may really crystallise or unmix. VASP then calculated the cells in r²SCAN+rVV10 at one k-point, without spin. A learned potential proposes how the ions follow a strain or a field, and directions in which it slides are pinned. That can leave one cell's modulus a fifth too high. The moduli are Voigt's averages, an upper bound. Neighbours are counted within 1.32 times the cation's usual distance to its three nearest anions, and their means are over the cations. The mean bond length averages each kind of bond's median. The formation energy is from the elements' crystals and molecules, with no correction. The electrons' responses are plain r²SCAN's. The spectrum is of independent electrons on a finer mesh, with the empty bands raised by HSE06's shift. Tauc's line is fitted where α is 30,000 to 200,000 per cm, and no gap is given where it ends well below the cells' lowest transitions. The index is at 633 nm, from ε∞ in a finite field, with that spectrum's dispersion.", "check_against_measurements": {"summary": "Against measurements on dense films and bulk glasses of oxides and oxynitrides, this method's mean error, and its root-mean-square error in a change, were: density 1% low and 5% (45 cases); Young's modulus 18% low and 21% (29 cases); index 1% high and 3% (34 cases); dielectric constant κ 3% low and 37% (76 cases); Tauc gap 13% low and 23% (31 cases, and 1 with no value). Over amorphous materials of all sorts, they were 1% high and 2% for 50 bond lengths, and 1% high and 13% for 53 coordination numbers. No formation energy or thermal conductivity was compared.", "properties": {"density": {"bar": "met", "least_change_taken_as_resolved": "12%"}, "Young's modulus": {"bar": "missed, with an error in a change of 21% (23% among films), against a bar of 11% and 64% for predicting no change", "least_change_taken_as_resolved": "26%"}, "refractive index": {"bar": "missed, with an error in a change of 4.1% among films, against a bar of 3.5% and 19% for predicting no change", "least_change_taken_as_resolved": "7%"}, "dielectric constant κ": {"bar": "missed, with an error in a change of 37% (45% among films), against a bar of 15% and 90% for predicting no change", "least_change_taken_as_resolved": "57%"}, "Tauc gap": {"bar": "missed, with an error in a change of 23%, against a bar of 9% and 39% for predicting no change", "least_change_taken_as_resolved": "26%"}, "mean bond length": {"bar": "missed, with an error in a change of 2.7% among films, against a bar of 2% and 22% for predicting no change", "least_change_taken_as_resolved": "4%"}, "mean coordination number": {"bar": "missed, with an error in a change of 13% (15% among films), against a bar of 10% and 69% for predicting no change", "least_change_taken_as_resolved": "17%"}}}, "atoms_in_the_cell": {"B": 7, "N": 43, "O": 16, "Si": 35}, "density_g_per_cm3": 2.855, "youngs_modulus_gpa": 188.332, "mean_coordination": 3.857, "mean_bond_length_angstrom": 1.678, "formation_energy_ev_per_atom": -1.435, "static_dielectric_constant": 7.49, "refractive_index": 1.915, "tauc_gap_ev": 4.931, "bulk_modulus_gpa": 134.296, "shear_modulus_gpa": 74.365, "electronic_dielectric_constant": 3.573, "hse06_gap_between_levels_at_gamma_ev": 4.551, "failures": [], "structure_from_the_learned_potential": {"cubic_cell_side_angstrom": 10.369, "positions_angstrom": {"B": [[0.947, 4.834, 4.864], [8.194, 8.784, 3.918], [0.409, 2.374, 8.32], [3.071, 2.081, 8.876], [3.069, 6.149, 5.159], [7.036, 3.56, 6.902], [2.616, 10.218, 2.15]], "N": [[2.687, 9.968, 3.606], [8.909, 5.432, 9.096], [2.941, 10.334, 6.508], [5.647, 0.949, 6.802], [10.248, 5.955, 2.166], [3.38, 1.919, 5.077], [3.733, 5.2, 8.701], [5.809, 1.146, 4.031], [6.138, 0.726, 1.174], [8.092, 7.781, 2.932], [1.514, 0.428, 1.418], [1.763, 9.456, 8.888], [8.108, 6.067, 6.748], [6.431, 5.536, 9.468], [8.68, 8.41, 5.274], [5.808, 4.241, 6.868], [3.686, 9.654, 1.305], [6.897, 7.838, 7.858], [4.047, 7.049, 10.356], [3.818, 5.215, 5.934], [5.071, 4.414, 0.836], [7.971, 0.765, 6.183], [10.302, 0.266, 9.913], [5.293, 7.784, 2.522], [0.703, 8.055, 3.94], [6.175, 6.643, 5.107], [2.283, 4.457, 1.553], [7.898, 3.421, 0.372], [5.61, 3.919, 4.152], [7.763, 2.523, 2.944], [0.182, 4.979, 6.015], [1.388, 6.315, 9.451], [0.417, 0.191, 5.139], [3.569, 7.491, 4.742], [7.338, 5.936, 1.592], [7.191, 8.66, 0.335], [7.41, 0.162, 9.005], [3.682, 2.657, 7.731], [7.551, 2.875, 8.094], [8.703, 0.748, 1.429], [2.377, 7.554, 2.196], [7.888, 3.563, 5.721], [3.455, 1.253, 9.954]], "O": [[10.114, 3.151, 9.171], [9.753, 9.874, 7.422], [10.214, 8.651, 1.45], [0.695, 3.944, 3.833], [1.635, 1.918, 8.873], [10.219, 3.181, 1.62], [9.641, 7.95, 9.024], [1.948, 5.746, 4.556], [4.052, 2.478, 2.479], [7.719, 10.072, 3.654], [1.127, 8.298, 6.495], [8.347, 5.065, 3.956], [5.962, 9.065, 5.195], [10.355, 2.018, 7.098], [5.052, 9.582, 9.389], [3.29, 7.679, 7.738]], "Si": [[0.057, 8.769, 5.318], [5.436, 5.108, 5.424], [10.236, 6.45, 9.108], [3.849, 7.94, 1.429], [7.384, 7.496, 6.13], [6.476, 0.306, 5.378], [9.686, 0.727, 6.348], [2.912, 6.701, 9.01], [3.722, 3.804, 1.628], [6.95, 0.957, 2.754], [8.621, 6.139, 2.688], [6.784, 4.696, 0.594], [6.55, 8.978, 9.07], [3.999, 1.344, 6.626], [2.221, 0.516, 4.99], [4.656, 0.216, 0.288], [6.853, 7.641, 1.71], [7.325, 3.652, 4.116], [7.155, 1.226, 7.684], [7.498, 0.059, 0.349], [2.376, 8.967, 7.376], [10.254, 10.263, 1.18], [0.032, 9.388, 8.804], [0.659, 7.496, 2.299], [8.758, 2.544, 1.569], [0.79, 4.384, 2.258], [4.79, 5.571, 9.936], [8.599, 3.701, 9.197], [2.395, 8.264, 3.769], [7.519, 6.255, 8.358], [4.638, 2.393, 4.001], [4.137, 4.284, 7.369], [8.955, 4.926, 5.817], [5.209, 7.812, 4.307], [1.763, 0.475, 9.997]]}}, "structure_relaxed_by_dft": {"cubic_cell_side_angstrom": 10.369, "positions_angstrom": {"B": [[0.947, 4.835, 4.883], [8.199, 8.787, 3.92], [0.408, 2.377, 8.341], [3.084, 2.093, 8.885], [3.063, 6.153, 5.168], [7.018, 3.554, 6.905], [2.618, 10.223, 2.148]], "N": [[2.695, 9.965, 3.601], [8.902, 5.432, 9.08], [2.957, 10.313, 6.491], [5.661, 0.938, 6.78], [10.254, 5.955, 2.166], [3.385, 1.915, 5.076], [3.712, 5.177, 8.714], [5.812, 1.144, 4.019], [6.141, 0.726, 1.164], [8.09, 7.787, 2.935], [1.521, 0.45, 1.422], [1.77, 9.476, 8.874], [8.109, 6.077, 6.735], [6.426, 5.533, 9.468], [8.68, 8.414, 5.275], [5.798, 4.246, 6.878], [3.681, 9.651, 1.294], [6.879, 7.829, 7.854], [4.042, 7.039, 10.356], [3.811, 5.219, 5.943], [5.07, 4.41, 0.842], [7.988, 0.781, 6.177], [10.295, 0.267, 9.913], [5.29, 7.783, 2.521], [0.699, 8.059, 3.938], [6.171, 6.635, 5.105], [2.283, 4.451, 1.55], [7.89, 3.423, 0.378], [5.602, 3.915, 4.152], [7.768, 2.529, 2.946], [0.179, 4.971, 6.033], [1.378, 6.334, 9.483], [0.431, 0.204, 5.133], [3.571, 7.491, 4.744], [7.34, 5.939, 1.596], [7.187, 8.658, 0.33], [7.411, 0.15, 8.996], [3.683, 2.643, 7.723], [7.531, 2.871, 8.098], [8.699, 0.749, 1.44], [2.376, 7.566, 2.196], [7.871, 3.576, 5.723], [3.472, 1.264, 9.957]], "O": [[10.084, 3.133, 9.191], [9.766, 9.891, 7.409], [10.213, 8.658, 1.452], [0.709, 3.939, 3.845], [1.637, 1.946, 8.917], [10.219, 3.182, 1.634], [9.647, 7.954, 8.986], [1.935, 5.761, 4.568], [4.042, 2.463, 2.479], [7.718, 10.085, 3.674], [1.136, 8.302, 6.488], [8.363, 5.065, 3.95], [5.985, 9.05, 5.196], [0.013, 2.027, 7.105], [5.046, 9.576, 9.383], [3.284, 7.653, 7.736]], "Si": [[0.055, 8.773, 5.318], [5.431, 5.107, 5.426], [10.229, 6.448, 9.104], [3.851, 7.937, 1.425], [7.373, 7.504, 6.123], [6.51, 0.303, 5.352], [9.703, 0.749, 6.338], [2.9, 6.687, 9.017], [3.722, 3.794, 1.631], [6.954, 0.962, 2.743], [8.626, 6.147, 2.688], [6.779, 4.697, 0.601], [6.544, 8.975, 9.063], [4.007, 1.328, 6.624], [2.225, 0.516, 4.983], [4.657, 0.214, 0.287], [6.852, 7.643, 1.711], [7.322, 3.652, 4.12], [7.158, 1.217, 7.675], [7.503, 0.058, 0.344], [2.388, 8.958, 7.375], [10.265, 10.272, 1.181], [0.038, 9.399, 8.792], [0.664, 7.499, 2.297], [8.756, 2.551, 1.57], [0.794, 4.381, 2.268], [4.785, 5.561, 9.933], [8.577, 3.702, 9.198], [2.396, 8.264, 3.775], [7.509, 6.249, 8.342], [4.641, 2.389, 4.001], [4.127, 4.28, 7.369], [8.953, 4.924, 5.817], [5.209, 7.806, 4.305], [1.767, 0.483, 9.998]]}}, "run_times": ["melt and quench on the learned potential PET-MAD-S 1.6, 6 runs (101 to 103 atoms): 6,963 to 10,340 s each on 4 vCPUs (AMD EPYC).", "r²SCAN+rVV10 relaxation in VASP, 6 runs (101 to 103 atoms): 222 to 367 s each on 16 vCPUs (AMD EPYC, Intel Xeon).", "r²SCAN response to a field in VASP, 4 runs (101 to 103 atoms): 646 to 975 s each on 16 vCPUs (AMD EPYC).", "r²SCAN+rVV10 force constants in VASP, 4 runs (101 to 103 atoms): 322 to 712 s each on 16 vCPUs (AMD EPYC, Intel Xeon).", "r²SCAN+rVV10 elastic constants in VASP, 6 runs (101 to 103 atoms): 466 to 764 s each on 16 vCPUs (AMD EPYC, Intel Xeon).", "HSE06 levels in VASP, 4 runs (101 to 103 atoms): 82 to 174 s each on 16 vCPUs (AMD EPYC).", "r²SCAN optical spectrum in VASP, 4 runs (101 to 103 atoms): 489 to 578 s each on 16 vCPUs (AMD EPYC)."]}